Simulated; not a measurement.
{"material": "amorphous Al₀.₈Y₀.₂O₁.₅ on GaAs", "family": "amorphous insulators on silicon, germanium and other cubic channels", "design": {"channel": "GaAs", "host": "Al", "guest": "Y", "share": 0.2, "nitrogen": 0}, "what": "one cell of amorphous Al₀.₈Y₀.₂O₁.₅", "formula": "Al37Y9O69", "method": "Quenched from the melt with the learned potential PET-MAD, which also gave the vibrations, and relaxed with its cell in r²SCAN (our DFT code). The gap with vibrations is from one snapshot, so its difference from the gap at rest is noisy. A gap is at Γ. It passes over one filled level for every 20 anions, and up to as many empty ones that are spread over fewer than ten atoms. Our DFT code is version 0.2.0, and VASP is version 6.6.1, in our patched build r10. PET-MAD gives forces in two ways, as the gradient of its energy and by a quicker direct prediction, which needn't agree with it. This cell was quenched with the gradient, and the glasses in the method's own check against measurements with the direct forces. The optical permittivity is from r²SCAN in VASP.", "check_against_measurements": {"summary": "This method failed its check, against internal photoemission from one group on 12 channels and photoemission from seven groups on silicon. Between channels, a change in the insulator's conduction edge over the channel's valence edge was 0.68 eV off (root mean square), where 0.5 was allowed and predicting no change gives 0.70. A change of insulator was 0.69 eV off for electrons, against 0.64, and 0.87 for holes, against 0.92. Without silica, both were about twice as far off as predicting no change. Against internal photoemission, the conduction edges of insulators other than silica lay 0.5 eV too low on silicon, on average, and 0.5 eV too high on germanium. Barriers for holes were 0.7 eV too high on average, and Al₂O₃'s and HfO₂'s on silicon 0.9 to 2.3 eV too high. Nine of the alloy channels weren't compared, SiGe among them. The channel's gap, which the barrier for electrons subtracts, is unchecked, as are the density, the permittivity and the bonds.", "properties": {}}, "caveats": ["By our own rule, a cell is partly crystallised if its cations' strongest Bragg peak is over half a perfect crystal's. Glassy ones have 0.15 to 0.4 of it, and some lie between.", "The hybrid's gaps of these glasses can miss those of real films by about 2 eV either way. Silica's is 9.9 eV against a measured 8.9 (Afanas'ev and Stesmans, 2000)."], "quench_ps": 13.8, "partly_crystallised": false, "density_g_cm3": 3.681, "optical_permittivity_zz": 3.062, "gap_ev": {"r2scan": 4.481, "hse06": 5.529, "dielectric_dependent_pbe0": 7.022, "dielectric_dependent_pbe0_with_vibrations": 6.993}, "cations": {"Al": {"anions_around": 4.622, "median_bond_angstrom": 1.81}, "Y": {"anions_around": 7.111, "median_bond_angstrom": 2.341}}, "largest_force_left_ev_angstrom": 0.034, "structure_from_learned_potential": {"lattice_angstrom": [[10.947, 0.0, 0.0], [0.0, 10.947, 0.0], [0.0, 0.0, 10.947]], "sites_fractional": [["O", 0.8314, 0.166, 0.6804], ["Al", 0.7415, 0.6979, 0.8522], ["Al", 0.9015, 0.4276, 0.5702], ["O", 0.8181, 0.4051, 0.7079], ["O", 0.9905, 0.2169, 0.8762], ["O", 0.4334, 0.9135, 0.8793], ["O", 0.5422, 0.6099, 0.1412], ["Al", 0.5168, 0.5211, 0.9961], ["O", 0.0498, 0.713, 0.375], ["O", 0.6505, 0.234, 0.5205], ["O", 0.0604, 0.1981, 0.341], ["O", 0.68, 0.8509, 0.8438], ["O", 0.3993, 0.0369, 0.0958], ["O", 0.8505, 0.0205, 0.5088], ["O", 0.8221, 0.6294, 0.3197], ["Al", 0.4727, 0.8087, 0.0065], ["Y", 0.6634, 0.3228, 0.3344], ["O", 0.8565, 0.9953, 0.9027], ["O", 0.5448, 0.2148, 0.2298], ["Y", 0.255, 0.7987, 0.8417], ["Al", 0.9382, 0.3033, 0.2893], ["Al", 0.2033, 0.689, 0.1215], ["Al", 0.6643, 0.4503, 0.6883], ["Y", 0.3549, 0.232, 0.1778], ["Al", 0.699, 0.9693, 0.9678], ["O", 0.5917, 0.0837, 0.9169], ["Al", 0.5457, 0.8892, 0.7616], ["Al", 0.893, 0.1371, 0.9963], ["Al", 0.5591, 0.1183, 0.5756], ["O", 0.9881, 0.9708, 0.231], ["O", 0.0735, 0.562, 0.7586], ["O", 0.6046, 0.8711, 0.0722], ["O", 0.0267, 0.4419, 0.3212], ["O", 0.5864, 0.3258, 0.7652], ["O", 0.4869, 0.4569, 0.3506], ["Al", 0.1401, 0.4163, 0.7358], ["O", 0.7601, 0.8026, 0.5336], ["O", 0.0287, 0.9663, 0.7338], ["O", 0.2196, 0.0461, 0.2462], ["Al", 0.289, 0.1048, 0.6892], ["O", 0.1822, 0.3633, 0.8845], ["Al", 0.8477, 0.0465, 0.2305], ["O", 0.7868, 0.6815, 0.0059], ["O", 0.7794, 0.1498, 0.3324], ["Al", 0.5982, 0.2578, 0.9184], ["O", 0.1197, 0.9504, 0.4473], ["O", 0.8819, 0.7256, 0.7773], ["O", 0.1804, 0.1228, 0.5728], ["Al", 0.8652, 0.2754, 0.7938], ["Al", 0.235, 0.6654, 0.5963], ["Al", 0.4207, 0.0826, 0.9393], ["Al", 0.9862, 0.6664, 0.6721], ["O", 0.8657, 0.3221, 0.4512], ["O", 0.4197, 0.4711, 0.8554], ["O", 0.6308, 0.4088, 0.0035], ["Al", 0.4264, 0.5338, 0.2229], ["O", 0.2965, 0.2281, 0.376], ["Al", 0.5415, 0.5364, 0.4782], ["Al", 0.3138, 0.9226, 0.1901], ["O", 0.2762, 0.3719, 0.6612], ["O", 0.4283, 0.1812, 0.6522], ["Y", 0.8241, 0.9585, 0.6975], ["Y", 0.7068, 0.7199, 0.1814], ["O", 0.492, 0.494, 0.6282], ["O", 0.5892, 0.6779, 0.4182], ["Al", 0.2872, 0.4609, 0.9562], ["Al", 0.9788, 0.5921, 0.2884], ["O", 0.3857, 0.4448, 0.0901], ["O", 0.6486, 0.5866, 0.7778], ["O", 0.0636, 0.0534, 0.0064], ["O", 0.0822, 0.8098, 0.9312], ["O", 0.7508, 0.905, 0.2833], ["Al", 0.7877, 0.3865, 0.0406], ["O", 0.6947, 0.4985, 0.5217], ["Al", 0.0684, 0.8676, 0.3214], ["O", 0.1106, 0.7663, 0.6348], ["Al", 0.7665, 0.6501, 0.4744], ["O", 0.2141, 0.6018, 0.9821], ["O", 0.0429, 0.6412, 0.1467], ["Y", 0.9916, 0.6162, 0.9516], ["O", 0.4379, 0.8911, 0.2876], ["O", 0.7727, 0.2457, 0.9373], ["O", 0.1772, 0.2317, 0.09], ["Y", 0.1739, 0.3575, 0.4647], ["O", 0.9012, 0.4485, 0.9551], ["Al", 0.1447, 0.2048, 0.9338], ["O", 0.3144, 0.6474, 0.7299], ["O", 0.0405, 0.3646, 0.6205], ["Al", 0.7403, 0.9315, 0.4403], ["O", 0.2668, 0.1164, 0.8527], ["Al", 0.0869, 0.1125, 0.1696], ["O", 0.1984, 0.8107, 0.2426], ["O", 0.9377, 0.1874, 0.15], ["O", 0.4887, 0.6739, 0.9206], ["O", 0.5882, 0.0056, 0.445], ["O", 0.8073, 0.3773, 0.2013], ["Al", 0.4278, 0.3544, 0.7161], ["Al", 0.132, 0.9398, 0.6089], ["Al", 0.8092, 0.1786, 0.5134], ["Al", 0.476, 0.6189, 0.7569], ["O", 0.3049, 0.7514, 0.4774], ["Al", 0.0157, 0.9477, 0.8946], ["O", 0.3213, 0.8047, 0.0617], ["O", 0.5068, 0.7634, 0.674], ["Y", 0.5784, 0.0237, 0.2263], ["O", 0.9056, 0.5904, 0.5543], ["O", 0.4404, 0.2424, 0.9629], ["O", 0.202, 0.5543, 0.4856], ["Y", 0.4792, 0.8329, 0.4782], ["Al", 0.183, 0.1045, 0.4036], ["O", 0.7617, 0.0519, 0.0943], ["O", 0.2851, 0.6029, 0.244], ["Al", 0.2127, 0.6757, 0.369], ["O", 0.6091, 0.0018, 0.6725], ["O", 0.2829, 0.9393, 0.6785]]}, "structure_after_r2scan": {"lattice_angstrom": [[11.181, 0.072, 0.027], [0.072, 10.821, 0.177], [0.027, 0.177, 10.824]], "sites_fractional": [["O", 0.8414, 0.1677, 0.6799], ["Al", 0.7468, 0.689, 0.8602], ["Al", 0.9056, 0.423, 0.5761], ["O", 0.811, 0.4076, 0.705], ["O", 0.9925, 0.2181, 0.8779], ["O", 0.4443, 0.9187, 0.8788], ["O", 0.525, 0.6301, 0.1218], ["Al", 0.5158, 0.5224, 0.9802], ["O", 0.0518, 0.7078, 0.3709], ["O", 0.6516, 0.2305, 0.5159], ["O", 0.0566, 0.1951, 0.3399], ["O", 0.6888, 0.847, 0.8512], ["O", 0.393, 0.0503, 0.0916], ["O", 0.8357, 0.0174, 0.5088], ["O", 0.8289, 0.6345, 0.3207], ["Al", 0.4801, 0.7902, 0.0185], ["Y", 0.6571, 0.3249, 0.3301], ["O", 0.8637, 0.9902, 0.9111], ["O", 0.5382, 0.216, 0.2305], ["Y", 0.2717, 0.7994, 0.8464], ["Al", 0.9264, 0.299, 0.2891], ["Al", 0.1967, 0.6999, 0.1122], ["Al", 0.6586, 0.4582, 0.6805], ["Y", 0.3452, 0.2315, 0.1888], ["Al", 0.7048, 0.9664, 0.9745], ["O", 0.5964, 0.0871, 0.9355], ["Al", 0.5583, 0.8899, 0.7654], ["Al", 0.8944, 0.1366, 0.9991], ["Al", 0.5636, 0.1155, 0.5814], ["O", 0.9839, 0.9727, 0.2379], ["O", 0.0874, 0.5611, 0.7531], ["O", 0.6043, 0.8698, 0.077], ["O", 0.0214, 0.4371, 0.3174], ["O", 0.5884, 0.3263, 0.7531], ["O", 0.4991, 0.4719, 0.3395], ["Al", 0.1479, 0.4102, 0.7379], ["O", 0.7672, 0.7918, 0.5445], ["O", 0.032, 0.9631, 0.7403], ["O", 0.216, 0.0489, 0.2477], ["Al", 0.2847, 0.1024, 0.688], ["O", 0.1834, 0.3653, 0.8924], ["Al", 0.8425, 0.0411, 0.2411], ["O", 0.7794, 0.6703, 0.0188], ["O", 0.795, 0.1662, 0.3298], ["Al", 0.607, 0.2555, 0.9081], ["O", 0.118, 0.9479, 0.4492], ["O", 0.8886, 0.7146, 0.7874], ["O", 0.1758, 0.1237, 0.5721], ["Al", 0.8709, 0.2794, 0.792], ["Al", 0.2251, 0.6585, 0.5983], ["Al", 0.4233, 0.08, 0.9314], ["Al", 0.9885, 0.6641, 0.674], ["O", 0.8689, 0.325, 0.4571], ["O", 0.4189, 0.4727, 0.8513], ["O", 0.6265, 0.4045, 0.9993], ["Al", 0.422, 0.5399, 0.2127], ["O", 0.289, 0.2279, 0.3792], ["Al", 0.549, 0.5566, 0.466], ["Al", 0.3084, 0.9284, 0.1833], ["O", 0.2825, 0.3529, 0.6734], ["O", 0.4301, 0.1608, 0.6583], ["Y", 0.8319, 0.959, 0.7041], ["Y", 0.6975, 0.7177, 0.1943], ["O", 0.5016, 0.5188, 0.6172], ["O", 0.5811, 0.7018, 0.3978], ["Al", 0.2894, 0.4631, 0.9553], ["Al", 0.9791, 0.5909, 0.2838], ["O", 0.3896, 0.44, 0.0876], ["O", 0.6486, 0.5863, 0.785], ["O", 0.0657, 0.0532, 0.0138], ["O", 0.0976, 0.8079, 0.9446], ["O", 0.743, 0.9092, 0.2926], ["Al", 0.7843, 0.3906, 0.0346], ["O", 0.6978, 0.5112, 0.5129], ["Al", 0.0699, 0.8663, 0.3225], ["O", 0.1038, 0.7657, 0.6283], ["Al", 0.7866, 0.6477, 0.4784], ["O", 0.22, 0.6049, 0.98], ["O", 0.0447, 0.6395, 0.1422], ["Y", 0.0008, 0.608, 0.9502], ["O", 0.4277, 0.9037, 0.286], ["O", 0.7754, 0.2469, 0.933], ["O", 0.1765, 0.2343, 0.0929], ["Y", 0.1599, 0.3483, 0.4658], ["O", 0.8959, 0.4505, 0.9439], ["Al", 0.1434, 0.2013, 0.9375], ["O", 0.317, 0.6541, 0.7232], ["O", 0.0398, 0.3581, 0.6344], ["Al", 0.7269, 0.9216, 0.4533], ["O", 0.2599, 0.1101, 0.8534], ["Al", 0.0813, 0.1189, 0.1754], ["O", 0.1926, 0.8165, 0.2327], ["O", 0.9383, 0.1975, 0.145], ["O", 0.478, 0.6787, 0.9055], ["O", 0.5808, 0.0009, 0.4545], ["O", 0.7991, 0.386, 0.1975], ["Al", 0.4233, 0.325, 0.7527], ["Al", 0.1299, 0.9358, 0.6125], ["Al", 0.8085, 0.1796, 0.5139], ["Al", 0.4756, 0.6248, 0.7429], ["O", 0.2946, 0.7422, 0.472], ["Al", 0.0234, 0.9452, 0.904], ["O", 0.3278, 0.8088, 0.0613], ["O", 0.5117, 0.7763, 0.6695], ["Y", 0.5718, 0.0233, 0.2221], ["O", 0.9163, 0.5854, 0.5566], ["O", 0.4399, 0.2438, 0.9074], ["O", 0.1957, 0.5434, 0.4899], ["Y", 0.4558, 0.8389, 0.4773], ["Al", 0.1778, 0.101, 0.4047], ["O", 0.7671, 0.0507, 0.0991], ["O", 0.2805, 0.6017, 0.2378], ["Al", 0.2086, 0.6633, 0.367], ["O", 0.6297, 0.0094, 0.6857], ["O", 0.2794, 0.9351, 0.6744]]}, "run_times": ["r²SCAN and HSE06 on the channel's crystal in our DFT code (8 atoms): 46 s on 16 vCPUs (Intel Xeon).", "melt and quench of the insulator on the channel with PET-MAD, 10 runs (250 atoms): 612 to 1,715 s each on 16 vCPUs (AMD EPYC, Intel Xeon).", "r²SCAN relaxation of the stack in our DFT code, 10 runs (250 atoms): 239 to 473 s each on 16 vCPUs (AMD EPYC, Intel Xeon).", "melt, quench and vibrations of the glass with PET-MAD, on its energy's gradient, 6 runs (115 atoms): 5,129 to 5,191 s each on 4 vCPUs (AMD EPYC).", "r²SCAN relaxation of the glass in our DFT code, 6 runs (115 atoms): 86 to 581 s each on 16 vCPUs (AMD EPYC, Intel Xeon).", "levels of the glass in our DFT code, once with HSE06 and twice with dielectric-dependent PBE0, 6 runs (115 atoms): 126 to 533 s each on 16 vCPUs (AMD EPYC, Intel Xeon)."]}